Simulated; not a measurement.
{"series": "CH2CHC* + O* → CHCHC* + OH*, on the clean faces of conductors", "what_changes": "the face", "about": "These values are gathered from the members' own records, and the series may have further members that aren't given here. A pair of members is compared in the methods that have both. The methods disagree on it if two put it in opposite orders, each by more than any stated margin, and it's otherwise too close to tell if one is within that margin. Signs are counted likewise. A percentage is null where the mean size is within the margin. Agreement between methods doesn't show that they're right.", "quantities": [{"quantity": "the reaction's energy, in eV", "methods_and_checks": ["Plane-wave PAW DFT. rev-vdW-DF2 made the structures and vibrations, from starts that learned potentials proposed, and r²SCAN+rVV10, optB88-vdW and RPBE are single points on those structures. optB88-vdW is close kin to rev-vdW-DF2, so their agreement shows little, and RPBE has no dispersion, so it binds large fragments too weakly. A star marks what is adsorbed. Each fragment is alone in its cell on a clean face, where a film that grows is crowded and rough. Energies are electronic, with no zero-point energy unless they say so. Against 9 binding energies of H, O and small molecules on Ru, Rh and Ir, derived from measurements, the mean absolute error was 0.33 eV (29% of the mean size) in rev-vdW-DF2, 0.49 (43%) in r²SCAN+rVV10, 0.33 (29%) in optB88-vdW and 0.29 (25%) in RPBE. In rev-vdW-DF2, all of them were too strong. RPBE's error is mostly that of NH₃ and two alkanes, which it binds too weakly or not at all. In rev-vdW-DF2, 7 differences between them of over 0.2 eV (0.61 on average) were 25% off, and 100% had the right sign. So rev-vdW-DF2 missed our pass mark (0.2 eV and 25%, with differences under 50% off and 85% right in sign). Trends between faces are barely tested. No measured case had a halogen, a precursor or a large ligand, or was on Mo or a compound."], "members": [{"member": "Co(0001)", "rev-vdW-DF2": 0.26, "r²SCAN+rVV10": 0.22, "optB88-vdW": 0.28, "RPBE": 0.29}, {"member": "Ir(111)", "rev-vdW-DF2": 0.37, "r²SCAN+rVV10": 0.29, "optB88-vdW": 0.44, "RPBE": 0.4}, {"member": "Ir(211)", "rev-vdW-DF2": -0.33, "r²SCAN+rVV10": -0.44, "optB88-vdW": -0.29, "RPBE": -0.3}, {"member": "Pt(111)", "rev-vdW-DF2": 0.4, "r²SCAN+rVV10": 0.38, "optB88-vdW": 0.46, "RPBE": 0.41}, {"member": "Rh(111)", "rev-vdW-DF2": 0.31, "r²SCAN+rVV10": 0.2, "optB88-vdW": 0.38, "RPBE": 0.45}], "agreement": {"margin": 0.05, "all methods but RPBE": {"on_each_member's_sign": {"agree": 5, "disagree": 0}, "on_each_pair's_order": {"agree": 8, "disagree": 0, "too_close_to_tell": 2}}, "all methods": {"on_each_member's_sign": {"agree": 5, "disagree": 0}, "on_each_pair's_order": {"agree": 6, "disagree": 0, "too_close_to_tell": 4}}, "r²SCAN+rVV10 against rev-vdW-DF2": {"on_each_member's_sign": {"agree": 5, "disagree": 0}, "on_each_pair's_order": {"agree": 8, "disagree": 0, "too_close_to_tell": 2}, "mean_difference": -0.072, "mean_absolute_difference_as_percent_of_the_mean_size": 21.6, "mean_absolute_difference_in_changes_between_members_as_percent_of_their_mean_size": 15.9}, "optB88-vdW against rev-vdW-DF2": {"on_each_member's_sign": {"agree": 5, "disagree": 0}, "on_each_pair's_order": {"agree": 8, "disagree": 0, "too_close_to_tell": 2}, "mean_difference": 0.052, "mean_absolute_difference_as_percent_of_the_mean_size": 15.6, "mean_absolute_difference_in_changes_between_members_as_percent_of_their_mean_size": 8.3}, "RPBE against rev-vdW-DF2": {"on_each_member's_sign": {"agree": 5, "disagree": 0}, "on_each_pair's_order": {"agree": 6, "disagree": 0, "too_close_to_tell": 4}, "mean_difference": 0.048, "mean_absolute_difference_as_percent_of_the_mean_size": 14.4, "mean_absolute_difference_in_changes_between_members_as_percent_of_their_mean_size": 16.6}}}, {"quantity": "the barrier, as the rise from the reactants to the highest of them, the top and the products, in eV", "methods_and_checks": ["Plane-wave PAW DFT. rev-vdW-DF2 made the structures and vibrations, from starts that learned potentials proposed, and r²SCAN+rVV10, optB88-vdW and RPBE are single points on those structures. optB88-vdW is close kin to rev-vdW-DF2, so their agreement shows little, and RPBE has no dispersion, so it binds large fragments too weakly. A star marks what is adsorbed. Each fragment is alone in its cell on a clean face, where a film that grows is crowded and rough. Energies are electronic, with no zero-point energy unless they say so. Against 15 barriers of small molecules on Ru, Rh, Ir and NiAl, derived from measurements (three are those of functionals that match molecular beams, one of them RPBE), the mean absolute error was 0.41 eV (46% of the mean size) in rev-vdW-DF2, 0.50 (55%) in r²SCAN+rVV10, 0.35 (39%) in optB88-vdW and 0.16 (18%) in RPBE. On average rev-vdW-DF2 put the 7 from the gas 0.56 eV (77%) too low, the 5 splittings on the surface 0.29 eV (31%) too low and the 3 recombinations 0.28 eV (22%) too high. In rev-vdW-DF2, 29 differences between them of over 0.2 eV (0.87 on average) were 58% off, and 86% had the right sign. So rev-vdW-DF2 missed our pass mark (0.2 eV and 25%, with differences under 50% off and 85% right in sign). RPBE met it. Trends between faces are barely tested. No measured case had a halogen, a precursor or a large ligand, or was on Mo or a silicide."], "members": [{"member": "Co(0001)", "note": "The top changes the cell's moment by -2.3 μB in rev-vdW-DF2, but by -0.2 in r²SCAN+rVV10, so their magnetic states may differ.", "rev-vdW-DF2": 1.2, "r²SCAN+rVV10": 1.21, "optB88-vdW": 1.24, "RPBE": 1.21}, {"member": "Ir(111)", "rev-vdW-DF2": 1.38, "r²SCAN+rVV10": 1.47, "optB88-vdW": 1.45, "RPBE": 1.46}, {"member": "Ir(211)", "rev-vdW-DF2": 1.6, "r²SCAN+rVV10": 1.62, "optB88-vdW": 1.67, "RPBE": 1.65}, {"member": "Pt(111)", "rev-vdW-DF2": 1.36, "r²SCAN+rVV10": 1.49, "optB88-vdW": 1.44, "RPBE": 1.43}, {"member": "Rh(111)", "rev-vdW-DF2": 1.34, "r²SCAN+rVV10": 1.41, "optB88-vdW": 1.4, "RPBE": 1.42}], "agreement": {"margin": 0.05, "all methods but RPBE": {"on_each_member's_sign": {"agree": 5, "disagree": 0}, "on_each_pair's_order": {"agree": 7, "disagree": 0, "too_close_to_tell": 3}}, "all methods": {"on_each_member's_sign": {"agree": 5, "disagree": 0}, "on_each_pair's_order": {"agree": 7, "disagree": 0, "too_close_to_tell": 3}}, "r²SCAN+rVV10 against rev-vdW-DF2": {"on_each_member's_sign": {"agree": 5, "disagree": 0}, "on_each_pair's_order": {"agree": 7, "disagree": 0, "too_close_to_tell": 3}, "mean_difference": 0.064, "mean_absolute_difference_as_percent_of_the_mean_size": 4.7, "mean_absolute_difference_in_changes_between_members_as_percent_of_their_mean_size": 36.9}, "optB88-vdW against rev-vdW-DF2": {"on_each_member's_sign": {"agree": 5, "disagree": 0}, "on_each_pair's_order": {"agree": 7, "disagree": 0, "too_close_to_tell": 3}, "mean_difference": 0.064, "mean_absolute_difference_as_percent_of_the_mean_size": 4.7, "mean_absolute_difference_in_changes_between_members_as_percent_of_their_mean_size": 10.7}, "RPBE against rev-vdW-DF2": {"on_each_member's_sign": {"agree": 5, "disagree": 0}, "on_each_pair's_order": {"agree": 7, "disagree": 0, "too_close_to_tell": 3}, "mean_difference": 0.058, "mean_absolute_difference_as_percent_of_the_mean_size": 4.2, "mean_absolute_difference_in_changes_between_members_as_percent_of_their_mean_size": 20.2}}}]}